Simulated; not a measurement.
{"material": "amorphous Zr₀.₉Al₀.₁O₁.₉₅ on GaN", "family": "amorphous insulators on GaN and silicon carbide", "design": {"channel": "GaN", "host": "Zr", "guest": "Al", "share": 0.1, "nitrogen": 0}, "what": "one cell of amorphous Zr₀.₉Al₀.₁O₁.₉₅", "formula": "Al4Zr31O68", "method": "Quenched from the melt with the learned potential PET-MAD, which also gave the vibrations, and relaxed with its cell in r²SCAN (our DFT code). The gap with vibrations is from one snapshot, so its difference from the gap at rest is noisy. A gap is at Γ. It passes over one filled level for every 20 anions, and up to as many empty ones that are spread over fewer than ten atoms. The optical permittivity is from r²SCAN in VASP.", "check_against_measurements": {"summary": "Barriers for holes were compared with 18 photoemission values from three groups, mostly of simple oxides on GaN. A change of insulator within one group's values was 0.63 eV off, against 1.03 eV for predicting no change, but among the metal oxides alone it was hardly better than predicting no change. Barriers for electrons failed the same check (1.6 eV off, no better than no change), and oxynitrides, the interface's own dipole and the other properties are unchecked.", "properties": {"barrier for holes": {"bar": "missed, with an error in a change of 0.63 eV, where 0.5 was allowed and predicting no change gives 1.03", "least_change_taken_as_resolved": "0.65 eV"}}, "failed": {"barrier for electrons": "an error in a change of 1.63 eV, against a bar of 0.50 and 1.60 for predicting no change"}}, "known_limit": "Against 12 measured cases on GaN and SiC, ten of this method's conduction edges were within about 0.8 eV, as often high as low. MgO's was about 3 eV too low, and that of an oxide of Al and Ti 1.5 eV too high. So a change in the barrier for electrons between insulators was no better than predicting none.", "caveats": ["By our own rule, a cell is partly crystallised if its cations' strongest Bragg peak is over half a perfect crystal's. Glassy ones have 0.15 to 0.4 of it, and some lie between.", "The hybrid's gaps of these glasses can miss those of real films by about 2 eV either way. Silica's is 9.9 eV against a measured 8.9 (Afanas'ev and Stesmans, 2000), and MgO's barriers on GaN are 2.3 eV for holes and 0.1 for electrons, against a measured 1.2 and 2.8 (Supardan and colleagues, 2019)."], "quench_ps": 13.8, "partly_crystallised": false, "density_g_cm3": 5.123, "optical_permittivity_zz": 4.375, "gap_ev": {"r2scan": 4.307, "hse06": 5.396, "dielectric_dependent_pbe0": 5.959, "dielectric_dependent_pbe0_with_vibrations": 5.606}, "cations": {"Al": {"anions_around": 4.5, "median_bond_angstrom": 1.808}, "Zr": {"anions_around": 6.613, "median_bond_angstrom": 2.136}}, "largest_force_left_ev_angstrom": 0.035, "structure_from_learned_potential": {"lattice_angstrom": [[10.936, 0.0, 0.0], [0.0, 10.936, 0.0], [0.0, 0.0, 10.936]], "sites_fractional": [["Al", 0.0109, 0.9967, 0.4816], ["Zr", 0.5717, 0.6148, 0.2906], ["O", 0.7188, 0.5715, 0.5465], ["O", 0.6556, 0.7896, 0.624], ["O", 0.992, 0.4857, 0.9573], ["O", 0.2594, 0.1088, 0.7477], ["O", 0.9761, 0.02, 0.9638], ["Zr", 0.3156, 0.9105, 0.1051], ["O", 0.9441, 0.2143, 0.1112], ["O", 0.7827, 0.9424, 0.8571], ["Al", 0.2212, 0.0942, 0.3517], ["O", 0.5223, 0.4651, 0.4154], ["Zr", 0.8001, 0.7497, 0.5095], ["O", 0.4634, 0.5525, 0.9102], ["Zr", 0.0462, 0.5459, 0.3351], ["Zr", 0.6091, 0.6133, 0.6944], ["Zr", 0.0257, 0.0327, 0.1559], ["O", 0.3659, 0.5605, 0.299], ["O", 0.2418, 0.7805, 0.684], ["O", 0.9321, 0.1322, 0.5258], ["Zr", 0.4627, 0.8813, 0.3696], ["O", 0.776, 0.3013, 0.6032], ["Zr", 0.7565, 0.0916, 0.4591], ["O", 0.9159, 0.7644, 0.6823], ["O", 0.7225, 0.4826, 0.2913], ["Zr", 0.0796, 0.7041, 0.6028], ["O", 0.8917, 0.7561, 0.0039], ["O", 0.068, 0.0243, 0.3363], ["O", 0.5712, 0.4162, 0.6911], ["O", 0.607, 0.0819, 0.8477], ["O", 0.6863, 0.0463, 0.6239], ["Al", 0.5341, 0.1796, 0.0916], ["O", 0.0634, 0.9753, 0.7465], ["Zr", 0.7937, 0.117, 0.9384], ["O", 0.3506, 0.1979, 0.4097], ["Zr", 0.4581, 0.3852, 0.8342], ["Zr", 0.3552, 0.5842, 0.5025], ["O", 0.3342, 0.7536, 0.9943], ["O", 0.2203, 0.5489, 0.9453], ["O", 0.4844, 0.7088, 0.4412], ["O", 0.4302, 0.9299, 0.7787], ["Zr", 0.0981, 0.1236, 0.8558], ["Zr", 0.8072, 0.3364, 0.1827], ["O", 0.8561, 0.9267, 0.4582], ["O", 0.7286, 0.5515, 0.8252], ["O", 0.5914, 0.0229, 0.3615], ["Zr", 0.2957, 0.6764, 0.8255], ["O", 0.1832, 0.6269, 0.4579], ["O", 0.3121, 0.4057, 0.51], ["O", 0.9686, 0.4279, 0.2004], ["O", 0.8583, 0.9643, 0.1851], ["O", 0.9566, 0.4219, 0.4511], ["Zr", 0.3529, 0.3735, 0.3053], ["O", 0.1772, 0.1686, 0.2046], ["Zr", 0.6319, 0.2125, 0.6926], ["Zr", 0.6915, 0.4009, 0.4564], ["O", 0.3265, 0.9841, 0.2862], ["O", 0.9526, 0.6711, 0.2176], ["O", 0.5906, 0.2288, 0.4915], ["Zr", 0.6352, 0.6025, 0.9898], ["O", 0.3869, 0.9424, 0.5211], ["O", 0.449, 0.2095, 0.7122], ["Zr", 0.288, 0.2496, 0.6063], ["O", 0.1357, 0.8875, 0.1282], ["O", 0.4979, 0.2448, 0.235], ["O", 0.1672, 0.5742, 0.7105], ["O", 0.4219, 0.6203, 0.678], ["O", 0.3039, 0.3978, 0.1258], ["Zr", 0.9586, 0.3112, 0.5859], ["Zr", 0.8207, 0.7884, 0.1844], ["Zr", 0.2481, 0.9549, 0.6358], ["O", 0.9539, 0.443, 0.7256], ["O", 0.7735, 0.249, 0.3468], ["O", 0.5219, 0.5363, 0.1304], ["O", 0.7104, 0.7491, 0.3443], ["O", 0.6635, 0.7203, 0.1212], ["O", 0.2993, 0.3795, 0.761], ["O", 0.1043, 0.8762, 0.5316], ["O", 0.1839, 0.1027, 0.519], ["O", 0.6977, 0.1891, 0.0848], ["O", 0.9555, 0.6633, 0.4641], ["Zr", 0.9542, 0.8576, 0.8446], ["Zr", 0.6181, 0.9058, 0.7668], ["Al", 0.505, 0.161, 0.3727], ["Zr", 0.0453, 0.6477, 0.0364], ["O", 0.1633, 0.6042, 0.1745], ["O", 0.6025, 0.7406, 0.8507], ["O", 0.1465, 0.2852, 0.9476], ["O", 0.1011, 0.7474, 0.8865], ["O", 0.1685, 0.3896, 0.3145], ["O", 0.4628, 0.2543, 0.9644], ["Zr", 0.4047, 0.0857, 0.8756], ["Zr", 0.117, 0.3267, 0.1344], ["O", 0.429, 0.7795, 0.2128], ["O", 0.7513, 0.4524, 0.038], ["Zr", 0.3369, 0.5871, 0.1058], ["O", 0.7049, 0.2808, 0.8519], ["Zr", 0.1228, 0.4293, 0.8191], ["Zr", 0.8363, 0.4109, 0.8673], ["O", 0.9209, 0.2173, 0.8432], ["O", 0.463, 0.0342, 0.0587], ["O", 0.2428, 0.036, 0.9647], ["O", 0.1145, 0.2764, 0.6854]]}, "structure_after_r2scan": {"lattice_angstrom": [[10.888, 0.028, -0.285], [0.028, 10.982, 0.079], [-0.285, 0.079, 10.916]], "sites_fractional": [["Al", 0.0293, 0.0001, 0.4956], ["Zr", 0.5588, 0.611, 0.2776], ["O", 0.7167, 0.5742, 0.5407], ["O", 0.6615, 0.795, 0.6218], ["O", 0.9996, 0.4625, 0.9616], ["O", 0.2786, 0.1006, 0.7429], ["O", 0.0014, 0.0302, 0.9588], ["Zr", 0.3302, 0.9107, 0.1074], ["O", 0.9376, 0.2139, 0.1144], ["O", 0.8044, 0.9298, 0.868], ["Al", 0.2305, 0.0845, 0.3526], ["O", 0.5122, 0.4446, 0.3973], ["Zr", 0.8024, 0.7453, 0.5119], ["O", 0.494, 0.5625, 0.8633], ["Zr", 0.0483, 0.5482, 0.3421], ["Zr", 0.6003, 0.6245, 0.692], ["Zr", 0.0365, 0.0345, 0.1596], ["O", 0.3561, 0.5552, 0.2957], ["O", 0.2017, 0.8073, 0.7477], ["O", 0.9414, 0.1384, 0.5187], ["Zr", 0.4825, 0.8679, 0.3786], ["O", 0.7772, 0.3148, 0.6118], ["Zr", 0.7651, 0.0876, 0.4612], ["O", 0.9287, 0.7692, 0.6767], ["O", 0.712, 0.4835, 0.2863], ["Zr", 0.0912, 0.7031, 0.5993], ["O", 0.8205, 0.71, 0.0228], ["O", 0.0717, 0.0162, 0.3402], ["O", 0.5152, 0.467, 0.6383], ["O", 0.6294, 0.084, 0.8573], ["O", 0.7123, 0.0423, 0.6321], ["Al", 0.533, 0.1843, 0.0965], ["O", 0.0507, 0.9998, 0.7234], ["Zr", 0.8067, 0.095, 0.9721], ["O", 0.3545, 0.191, 0.4156], ["Zr", 0.4689, 0.3859, 0.828], ["Zr", 0.3747, 0.5623, 0.5088], ["O", 0.335, 0.7514, 0.9967], ["O", 0.2563, 0.5316, 0.9338], ["O", 0.4935, 0.6884, 0.4417], ["O", 0.4493, 0.9349, 0.7715], ["Zr", 0.1243, 0.1192, 0.8501], ["Zr", 0.7976, 0.3411, 0.1854], ["O", 0.8682, 0.9272, 0.4596], ["O", 0.7389, 0.5643, 0.8111], ["O", 0.6002, 0.0201, 0.3672], ["Zr", 0.3116, 0.6737, 0.8253], ["O", 0.1904, 0.6165, 0.4656], ["O", 0.2987, 0.3935, 0.5005], ["O", 0.9548, 0.4431, 0.1932], ["O", 0.8524, 0.969, 0.1407], ["O", 0.9602, 0.4224, 0.4493], ["Zr", 0.3442, 0.3646, 0.3041], ["O", 0.1759, 0.1687, 0.2074], ["Zr", 0.6518, 0.2048, 0.6984], ["Zr", 0.6838, 0.4031, 0.4571], ["O", 0.3477, 0.9881, 0.2895], ["O", 0.9376, 0.6881, 0.2347], ["O", 0.5988, 0.2191, 0.4991], ["Zr", 0.6464, 0.6171, 0.9872], ["O", 0.4014, 0.9224, 0.5241], ["O", 0.4662, 0.2141, 0.7096], ["Zr", 0.2923, 0.2445, 0.6054], ["O", 0.1545, 0.9034, 0.1345], ["O", 0.4919, 0.2388, 0.2385], ["O", 0.171, 0.5798, 0.7188], ["O", 0.4023, 0.6749, 0.6627], ["O", 0.2878, 0.3942, 0.1272], ["Zr", 0.9595, 0.3127, 0.5853], ["Zr", 0.7972, 0.7972, 0.1887], ["Zr", 0.2725, 0.9419, 0.6408], ["O", 0.9601, 0.4344, 0.7315], ["O", 0.7705, 0.254, 0.3515], ["O", 0.5042, 0.5443, 0.1084], ["O", 0.695, 0.7676, 0.3497], ["O", 0.6347, 0.7237, 0.1359], ["O", 0.3016, 0.3708, 0.7509], ["O", 0.1278, 0.869, 0.53], ["O", 0.1929, 0.0899, 0.5208], ["O", 0.6947, 0.1999, 0.0866], ["O", 0.9571, 0.6574, 0.4711], ["Zr", 0.9747, 0.8675, 0.8289], ["Zr", 0.6392, 0.9085, 0.766], ["Al", 0.5061, 0.1531, 0.377], ["Zr", 0.9848, 0.6227, 0.0557], ["O", 0.1398, 0.5991, 0.1681], ["O", 0.61, 0.754, 0.8534], ["O", 0.1392, 0.2754, 0.9452], ["O", 0.0505, 0.7371, 0.9354], ["O", 0.1552, 0.3873, 0.3087], ["O", 0.4588, 0.2547, 0.9638], ["Zr", 0.4265, 0.0838, 0.8748], ["Zr", 0.102, 0.3329, 0.1314], ["O", 0.4241, 0.7761, 0.224], ["O", 0.752, 0.455, 0.0295], ["Zr", 0.315, 0.5888, 0.1097], ["O", 0.6492, 0.3412, 0.8216], ["Zr", 0.1331, 0.4252, 0.8213], ["Zr", 0.827, 0.4099, 0.859], ["O", 0.8506, 0.2165, 0.8455], ["O", 0.4801, 0.0332, 0.0611], ["O", 0.2631, 0.0294, 0.9546], ["O", 0.1147, 0.2635, 0.6902]]}, "run_times": ["r²SCAN and HSE06 on the channel's crystal in our DFT code (4 atoms): 11 s on 16 vCPUs (Intel Xeon).", "melt, quench and vibrations of the glass with PET-MAD, 6 runs (103 atoms): 2,084 to 2,220 s each on 4 vCPUs (AMD EPYC).", "r²SCAN relaxation of the glass in our DFT code, 6 runs (103 atoms): 127 to 911 s each on 16 vCPUs (AMD EPYC, Intel Xeon).", "levels of the glass in our DFT code, once with HSE06 and twice with dielectric-dependent PBE0, 6 runs (103 atoms): 203 to 425 s each on 16 vCPUs (AMD EPYC, Intel Xeon).", "melt and quench of the insulator on the channel with PET-MAD, 10 runs (286 atoms): 629 to 1,552 s each on 16 vCPUs (AMD EPYC, Intel Xeon).", "r²SCAN relaxation of the stack in our DFT code, 10 runs (376 atoms): 419 to 1,064 s each on 16 vCPUs (AMD EPYC, Intel Xeon)."]}